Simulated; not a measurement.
{"formula": "Hf2O(PO4)2", "space_group": "C2/m", "property": "Seebeck coefficient against doping and temperature", "of": {"carriers": "holes"}, "method": {"name": "Boltzmann equation at a constant relaxation time, on r²SCAN's bands with spin–orbit coupling", "program": "The DFT code and BoltzTraP2 26.3.1", "known_error": "In our only tests with gaps over 1 eV in r²SCAN, on three oxides and TiCoSb, whose gaps reach 2.2 eV, it fell short of all 14 measured coefficients, typically by a third."}, "notes": ["BoltzTraP2 interpolated the bands from 138 k-points that symmetry leaves distinct, and misses further points near the edges by about 1 meV.", "Each mass is that of one parabolic band with as many holes and the same conductivity or Seebeck coefficient.", "The values without an axis are for grains of all orientations side by side. In so low a symmetry the axes are the conductivity's principal ones, which are found anew at each doping and temperature.", "While one sign of carrier conducts, the coefficient depends on how the relaxation time changes with energy, and not on its length. The second set of values has scattering in proportion to the density of states, which in doped crystals missed measurements by more, nearly always falling short, and sometimes had the wrong sign.", "Doping only moves the Fermi level in the static crystal's bands, which is crude at 10²¹ per cm³. Phonon drag and polarons are left out, and whether the crystal can be so doped or so heated isn't calculated.", "The remaining notes are on the crystal's structure and ground state.", "The gap in r²SCAN is typically 20 to 30% too narrow, by our tests."], "caution": "Some of these results are doubtful; see the notes after them.", "structure": {"cell": {"a": 13.692, "b": 6.59, "c": 10.075, "beta": 131.69}, "sites": [["Hf", "4i", 0.0571, 0, 0.4028], ["Hf", "4i", 0.3158, 0, 0.8649], ["P", "4i", 0.1698, 0, 0.0427], ["P", "4i", 0.4075, 0, 0.6639], ["O", "4i", 0.0327, 0, 0.8566], ["O", "4i", 0.1142, 0, 0.6565], ["O", "4i", 0.2667, 0, 0.5963], ["O", "4i", 0.2732, 0, 0.025], ["O", "4i", 0.4847, 0, 0.8668], ["O", "8j", 0.0696, 0.3108, 0.3965], ["O", "8j", 0.1849, 0.1899, 0.1422]], "relaxed_in": "r²SCAN", "starting_structure": "a calculated one from the Materials Project"}, "values": {"net_doping_per_cm3": [1e+18, 1e+19, 1e+20, 1e+21], "seebeck_coefficient_microvolt_per_K": {"300 K": [712, 513, 316, 129], "600 K": [781, 582, 384, 189], "900 K": [814, 616, 418, 220]}, "seebeck_coefficient_with_scattering_by_density_of_states_microvolt_per_K": {"300 K": [683, 485, 289, 107], "600 K": [750, 552, 354, 158], "900 K": [784, 586, 388, 190]}, "seebeck_coefficient_by_axis_microvolt_per_K": {"best conducting": {"300 K": [719, 521, 324, 136], "600 K": [785, 587, 389, 192], "900 K": [815, 616, 418, 219]}, "second": {"300 K": [691, 492, 295, 108], "600 K": [763, 564, 367, 175], "900 K": [814, 616, 418, 226]}, "third": {"300 K": [673, 475, 276, 83], "600 K": [752, 554, 357, 170], "900 K": [808, 609, 412, 220]}}, "conductivity_over_relaxation_time_1e18_per_ohm_m_s": {"300 K": [0.0066, 0.066, 0.66, 6.0], "600 K": [0.0055, 0.055, 0.55, 5.2], "900 K": [0.0045, 0.045, 0.45, 4.2]}, "conductivity_over_relaxation_time_by_axis_1e18_per_ohm_m_s": {"best conducting": {"300 K": [0.015, 0.15, 1.5, 15], "600 K": [0.014, 0.14, 1.4, 13], "900 K": [0.011, 0.11, 1.1, 11]}, "second": {"300 K": [0.0028, 0.028, 0.28, 2.2], "600 K": [0.002, 0.02, 0.2, 1.7], "900 K": [0.0015, 0.015, 0.15, 1.4]}, "third": {"300 K": [0.0015, 0.015, 0.15, 1.0], "600 K": [0.00096, 0.0096, 0.094, 0.79], "900 K": [0.00071, 0.0071, 0.071, 0.64]}}, "fermi_level_below_the_valence_band_top_eV": {"300 K": [-0.16, -0.1, -0.04, 0.04], "600 K": [-0.36, -0.24, -0.12, 0.01], "900 K": [-0.59, -0.41, -0.23, -0.04]}, "conductivity_mass_in_electron_masses": {"300 K": [4.3, 4.3, 4.3, 4.7], "600 K": [5.1, 5.1, 5.1, 5.5], "900 K": [6.3, 6.3, 6.3, 6.7]}, "seebeck_mass_in_electron_masses": {"300 K": [5.4, 5.4, 5.4, 5.0], "600 K": [4.6, 4.6, 4.6, 4.4], "900 K": [4.0, 4.0, 4.0, 3.8]}, "highest_power_factor_over_relaxation_time_1e10_W_per_m_K2_s": {"300 K": 10, "600 K": 19, "900 K": 20}, "doping_at_that_power_factor_per_cm3": {"300 K": 6e+20, "600 K": 1e+21, "900 K": 1e+21}, "seebeck_coefficient_at_that_power_factor_microvolt_per_K": {"300 K": 166, "600 K": 189, "900 K": 220}, "gap_of_these_bands_eV": 5.55}, "ground_state": {"method": "r²SCAN", "program": "dft", "energy_above_hull_meV_per_atom": 0, "magnetic_order": "none"}, "notes_on_the_results": {"notes": ["The bands have a gap of 5.55 eV, against a gap of 5.58 eV without spin–orbit coupling.", "Within 0.3 eV of their top, the valence bands have maxima at the zone-boundary point k = (1, 0, 0) (one valley), at Γ (one valley, 0.09 eV lower) and at a point near k = (0.53, 0, −0.44) (2 valleys, 0.17 eV lower). Here k is in the reciprocal axes of the conventional cell. Valleys with a barrier of under 15 meV between them count as one.", "The highest power factor is sought among the dopings of 10¹⁷ to 10²¹ per cm³ that give the coefficient the carriers' own sign, and leave the Fermi level within 0.5 eV of the gap. At 600 and 900 K it is still rising at one of those limits."]}, "run_times": {"this_property": ["r²SCAN+SOC single point with band energies, 2 runs (26 atoms, 36 k-points): 41 s (bands at 35 k-points) and 94 s (bands at 143 k-points) on 16 vCPUs (AMD EPYC).", "BoltzTraP2, band interpolation and Boltzmann transport (26 atoms, 21 bands, 138 irreducible k-points): 6 s on 4 vCPUs (AMD EPYC).", "BoltzTraP2, band interpolation and search for valleys (26 atoms, 21 bands, 138 irreducible k-points): 2 s on 4 vCPUs (AMD EPYC).", "Together these used 37 vCPU-minutes."]}}